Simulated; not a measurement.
{"formula": "SrTe2F10", "space_group": "C2/c", "property": "Seebeck coefficient against doping and temperature", "of": {"carriers": "holes"}, "method": {"name": "Boltzmann equation at a constant relaxation time, on HSE06's bands with spin–orbit coupling, as our own script fitted them to its levels and r²SCAN's", "program": "The DFT code and BoltzTraP2 26.3.1", "known_error": "In our only tests with gaps over 1 eV in r²SCAN, on three oxides and TiCoSb, whose gaps reach 2.2 eV, it fell short of all 14 measured coefficients, typically by a third."}, "notes": ["BoltzTraP2 interpolated the bands from 250 k-points that symmetry leaves distinct, and misses further points near the edges by about 2 meV.", "Each mass is that of one parabolic band with as many holes and the same conductivity or Seebeck coefficient.", "While one sign of carrier conducts, the coefficient depends on how the relaxation time changes with energy, and not on its length. The second set of values has scattering in proportion to the density of states, which in doped crystals missed measurements by more, nearly always falling short, and sometimes had the wrong sign.", "Doping only moves the Fermi level in the static crystal's bands, which is crude at 10²¹ per cm³. Phonon drag and polarons are left out, and whether the crystal can be so doped or so heated isn't calculated.", "The remaining notes are on the crystal's structure and ground state.", "The gap of a halide in r²SCAN+rVV10 is typically 25 to 35% too narrow, by our tests."], "caution": "Some of these results are doubtful; see the notes after them.", "values": {"net_doping_per_cm3": [1e+18, 1e+19, 1e+20, 1e+21], "seebeck_coefficient_microvolt_per_K": {"300 K": [704, 506, 311, 142], "600 K": [787, 589, 391, 197], "900 K": [818, 620, 421, 223]}, "seebeck_coefficient_with_scattering_by_density_of_states_microvolt_per_K": {"300 K": [627, 429, 236, 80], "600 K": [739, 541, 345, 165], "900 K": [799, 601, 404, 215]}, "seebeck_coefficient_by_axis_microvolt_per_K": {"best conducting": {"300 K": [717, 519, 325, 156], "600 K": [797, 598, 400, 204], "900 K": [818, 619, 421, 220]}, "second": {"300 K": [683, 485, 289, 108], "600 K": [764, 566, 368, 178], "900 K": [822, 624, 426, 235]}, "third": {"300 K": [637, 439, 242, 54], "600 K": [723, 525, 327, 141], "900 K": [798, 600, 403, 220]}}, "conductivity_over_relaxation_time_1e18_per_ohm_m_s": {"300 K": [0.011, 0.11, 1.1, 9.3], "600 K": [0.0081, 0.081, 0.8, 7.4], "900 K": [0.0065, 0.065, 0.65, 6.1]}, "conductivity_over_relaxation_time_by_axis_1e18_per_ohm_m_s": {"best conducting": {"300 K": [0.022, 0.22, 2.2, 20], "600 K": [0.018, 0.18, 1.8, 17], "900 K": [0.015, 0.15, 1.5, 14]}, "second": {"300 K": [0.0086, 0.086, 0.84, 6.6], "600 K": [0.0052, 0.052, 0.52, 4.4], "900 K": [0.004, 0.04, 0.4, 3.7]}, "third": {"300 K": [0.0018, 0.018, 0.16, 0.86], "600 K": [0.00074, 0.0074, 0.071, 0.52], "900 K": [0.00049, 0.0049, 0.048, 0.41]}}, "fermi_level_below_the_valence_band_top_eV": {"300 K": [-0.15, -0.09, -0.02, 0.05], "600 K": [-0.36, -0.24, -0.12, 0.01], "900 K": [-0.59, -0.41, -0.23, -0.04]}, "conductivity_mass_in_electron_masses": {"300 K": [2.6, 2.6, 2.7, 3.0], "600 K": [3.5, 3.5, 3.5, 3.8], "900 K": [4.3, 4.3, 4.3, 4.6]}, "seebeck_mass_in_electron_masses": {"300 K": [5.1, 5.1, 5.2, 5.6], "600 K": [4.9, 4.9, 4.9, 4.7], "900 K": [4.1, 4.1, 4.1, 3.9]}, "highest_power_factor_over_relaxation_time_1e10_W_per_m_K2_s": {"300 K": 19, "600 K": 29, "900 K": 30}, "doping_at_that_power_factor_per_cm3": {"300 K": 1e+21, "600 K": 1e+21, "900 K": 1e+21}, "seebeck_coefficient_at_that_power_factor_microvolt_per_K": {"300 K": 142, "600 K": 197, "900 K": 223}, "gap_of_these_bands_eV": 6.46}, "structure": {"cell": {"a": 16.938, "b": 4.642, "c": 9.758, "beta": 110.91}, "sites": [["Sr", "4e", 0, 0.0509, 0.25], ["Te", "8f", 0.1578, 0.4648, 0.5598], ["F", "8f", 0.0587, 0.251, 0.5502], ["F", "8f", 0.0692, 0.4181, 0.8636], ["F", "8f", 0.1055, 0.2657, 0.1567], ["F", "8f", 0.1653, 0.1006, 0.4532], ["F", "8f", 0.2019, 0.2629, 0.7459]], "relaxed_in": "r²SCAN+rVV10", "starting_structure": "a calculated one from the Open Quantum Materials Database"}, "ground_state": {"method": "r²SCAN+rVV10", "program": "dft", "energy_above_hull_meV_per_atom": 0, "magnetic_order": "none"}, "notes_on_the_results": {"notes": ["The bands are r²SCAN's, corrected by a fit to HSE06's own levels at 36 k-points. Near the edges the fit misses a point that is left out of it by about 2 meV, on average.", "The bands have a gap of 6.46 eV, against a gap of 5.54 eV in r²SCAN with spin–orbit coupling.", "Within 0.3 eV of their top, the valence bands have maxima at a point near k = (0, 0.31, 0) (2 valleys), at a point near k = (0.99, 0.32, −0.5) (2 valleys, 0.08 eV lower) and at a point near k = (0.52, 0.45, 0.27) (2 valleys, 0.29 eV lower). Here k is in the reciprocal axes of the conventional cell. Valleys with a barrier of under 15 meV between them count as one.", "The values without an axis are for grains of all orientations side by side. In so low a symmetry the axes are the conductivity's principal ones, which are found anew at each doping and temperature. It can conduct under 5% as well along the third as it does at best, so the coefficient there is of little use.", "The highest power factor is sought among the dopings of 10¹⁷ to 10²¹ per cm³ that give the coefficient the carriers' own sign, and leave the Fermi level within 0.5 eV of the gap. At 300, 600 and 900 K it is still rising at one of those limits."]}, "run_times": {"this_property": ["r²SCAN single point (26 atoms, 36 k-points): 19 s on 4 vCPUs (AMD EPYC).", "r²SCAN single point (26 atoms, 108 k-points): 11 s on 16 vCPUs (AMD EPYC).", "r²SCAN single point with band energies, 3 runs (26 atoms, 36 k-points): from 8 s (bands at 15 k-points) to 17 s (bands at 33 k-points) on 16 vCPUs (AMD EPYC), summing to 38 s.", "r²SCAN+SOC single point with band energies, 7 runs (26 atoms, 36 k-points): from 21 s (bands at 6 k-points) to 2.8 min (bands at 65 k-points) on 16 vCPUs (Intel Xeon), summing to 8.8 min.", "Gaussian-process model of a hybrid's correction to the bands, 3 runs: 1 to 2 s each on 4 vCPUs (AMD EPYC), summing to 5 s.", "HSE06+SOC single point with band energies, 5 runs (26 atoms, 12 k-points, bands at 6 k-points, light settings): 2.1 to 2.9 min each on 32 vCPUs (Intel Xeon), summing to 13 min.", "BoltzTraP2, band interpolation and Boltzmann transport (26 atoms, 10 bands, 250 irreducible k-points): 4 s on 4 vCPUs (AMD EPYC).", "BoltzTraP2, band interpolation and search for valleys (26 atoms, 10 bands, 250 irreducible k-points): 2 s on 4 vCPUs (AMD EPYC).", "Together these used 9.3 vCPU-hours."]}}